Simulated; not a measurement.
{"formula": "ScMn2Si2", "space_group": "Pbcm", "property": "electric field gradients and quadrupole couplings", "method": {"name": "r²SCAN", "program": "dft", "known_error": "In our tests on 74 crystals, none a known magnet or with a U, 83 quadrupole couplings lay typically 10% from the measured ones, but small ones can be far off, and in four salts with nearly degenerate d orbitals Fe's Mössbauer splittings were mostly 1.6 to 3 times too large."}, "notes": ["The gradients are for atoms at rest. Vzz is the tensor's principal value of largest size. A coupling is the size of eQVzz/h, for the isotope's tabulated quadrupole moment Q (Stone, IAEA, INDC(NDS)-0833, 2021). A site's number counts its element's sites in the structure's order.", "The remaining notes are on the crystal's structure and ground state.", "r²SCAN can give a metal moments that are too large, or that the real one lacks, and can choose the wrong order.", "r²SCAN's large moments on Mn made several metals' volumes over 5% too large in our tests."], "caution": "Some of these results are doubtful; see the notes after them.", "structure": {"cell": {"a": 7.613, "b": 7.332, "c": 5.14}, "sites": [["Sc", "4d", 0.2424, 0.1075, 0.25], ["Mn", "4c", 0.875, 0.25, 0], ["Mn", "4d", 0.3869, 0.4915, 0.25], ["Si", "4c", 0.5396, 0.25, 0], ["Si", "4d", 0.0834, 0.4489, 0.25]], "relaxed_in": "r²SCAN", "starting_structure": "a guess, made by putting other elements into another crystal's structure, and relaxing or resizing it with learned potentials"}, "values": {"sites": {"Sc": {"Vzz_1e21_V_per_m2": 1.69, "asymmetry": 0.62, "isotope": "45Sc", "quadrupole_coupling_size_MHz": 8.99, "highest_NQR_line_MHz": 1.85}, "Mn1": {"Vzz_1e21_V_per_m2": -3.22, "asymmetry": 0.76, "isotope": "55Mn", "quadrupole_coupling_size_MHz": 25.7, "highest_NQR_line_MHz": 7.06}, "Mn2": {"Vzz_1e21_V_per_m2": -4.25, "asymmetry": 0.56, "isotope": "55Mn", "quadrupole_coupling_size_MHz": 33.9, "highest_NQR_line_MHz": 9.63}, "Si1": {"Vzz_1e21_V_per_m2": -3.86, "asymmetry": 1.0}, "Si2": {"Vzz_1e21_V_per_m2": -3.43, "asymmetry": 1.0}}}, "ground_state": {"method": "r²SCAN", "program": "dft", "energy_above_hull_meV_per_atom": 50, "magnetic_order": "antiferromagnetic"}, "notes_on_the_results": {"notes": ["At Mn1, Mn2, Si1 and Si2, a coarser mesh of k-points may change the gradient by up to a quarter, or by 0.04 × 10²¹ V/m² where it is small.", "The gradients are those of the magnetic state, whose order, uneven filling of the orbitals or slight distortion can give a site a gradient or an asymmetry that the structure's symmetry forbids. Where it makes a site's atoms differ, the largest is given. Vzz runs from +1.44 to +1.69 at Sc, from −3.22 to −1.46 at Mn1, from −4.25 to −3.52 at Mn2 and from −3.86 to +3.66 at Si1. An NQR line leaves out the hyperfine field of that order, which would split it.", "Where the asymmetry is near 1, Vzz's sign and axis say little.", "The remaining notes are on the crystal's structure and ground state.", "The crystal lies 50 meV per atom above another structure of this formula, one built by analogy with a form of LuMn₂Si₂, in space group I4/mmm.", "In its magnetic order, a distortion strains the crystal by up to 0.7% and shifts atoms by up to 0.06 Å, which is averaged out in the structure that is given."]}, "run_times": {"this_property": ["r²SCAN single point with electric field gradients, 2 runs (40 atoms, spin-polarised): 8.2 min (96 k-points) and 8.7 min (192 k-points) on 16 vCPUs."]}}